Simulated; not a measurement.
{"formula": "YBO2Se", "space_group": "Cmc2_1", "property": "phonon spectrum", "method": {"name": "harmonic phonons by finite displacements in r²SCAN", "program": "The DFT code for the forces and phonopy 4.13 for the interpolation, with our own scripts for the force constants and sums", "known_error": "In our tests of r²SCAN on insulators without moments, the highest optical frequency at Γ, without any longitudinal shift, was typically 1.3% from the measured one (91 crystals) and the entropy at 298 K 1.2% (62), with nine in ten within about 6 and 4%, but one soft polar mode was 30% too low."}, "notes": ["The force constants are from frozen waves at 9 distinct wavevectors, on a superlattice that is at least 11 Å across.", "The LO–TO splitting is from Born charges and ε∞ found by perturbation theory with r²SCAN.", "The optical frequencies at Γ are without the shift of the longitudinal modes.", "The sums over the modes are given whether or not the crystal survives to each temperature, and leave out anharmonicity and thermal expansion.", "An instability between the calculated wavevectors could be missed, as could a weak one to a uniform strain.", "The Debye temperature is that of a Debye spectrum with the same mean frequency, and can lie far from the usual one, which rests on the sound waves.", "The dispersion's lines are in the reciprocal axes of the conventional cell, and run from Γ up to the wave that doubles the primitive cell. A point with * is interpolated, which is least sure for the lowest branches, and can make a real mode imaginary. At ζ = 0 the longitudinal modes have their shift for that direction.", "Wavevectors q are in the reciprocal axes of the conventional cell. After ≡ comes the shortest equivalent one.", "The remaining notes are on the crystal's structure and ground state.", "The gap in r²SCAN is typically 20 to 30% too narrow, by our tests."], "caution": "Some of these results are doubtful; see the notes after them.", "structure": {"cell": {"a": 5.635, "b": 16.49, "c": 4.18}, "sites": [["Y", "4a", 0, 0.1805, 0], ["B", "4a", 0, 0.0403, 0.4118], ["O", "4a", 0, 0.0315, 0.0808], ["O", "4a", 0, 0.116, 0.5155], ["Se", "4a", 0, 0.31, 0.5076]], "relaxed_in": "r²SCAN", "starting_structure": "a calculated one from the Open Quantum Materials Database"}, "values": {"has_imaginary_modes": null, "highest_frequency_cm-1": 1587, "optical_frequencies_at_gamma_cm-1": [79, 92, 96, 103, 120, 130, 141, 163, 174, 175, 188, 189, 202, 212, 246, 369, 446, 637, 691, 697, 734, 761, 1119, 1228, 1251, 1465, 1497], "highest_longitudinal_frequency_at_gamma_cm-1": 1587, "frequencies_at_zone_boundary_cm-1": {"q = (1, 0, 0) ≡ (0, 1, 0)": [6, 67, 68, 68, 74, 97, 100, 102, 128, 141, 151, 173, 175, 189, 202, 211, 221, 278, 372, 444, 637, 692, 697, 734, 761, 1118, 1229, 1251, 1500, 1584], "q = (1/2, 1/2, 0)": [45, 54, 76, 85, 99, 103, 130, 140, 140, 143, 148, 168, 191, 207, 213, 213, 241, 266, 370, 444, 639, 692, 709, 733, 760, 1118, 1228, 1249, 1467, 1494], "q = (1, 0, 1/2) ≡ (0, 1, 1/2)": [66, 66, 103, 103, 104, 104, 123, 123, 140, 140, 176, 176, 178, 178, 196, 196, 293, 293, 492, 492, 575, 575, 671, 671, 950, 950, 1329, 1329, 1479, 1479], "q = (0, 0, 1/2)": [73, 73, 99, 99, 102, 102, 123, 123, 141, 141, 178, 178, 182, 182, 195, 195, 290, 290, 490, 490, 575, 575, 671, 671, 951, 951, 1330, 1330, 1477, 1477], "q = (1/2, 1/2, 1/2)": [79, 79, 104, 104, 122, 122, 139, 139, 148, 148, 180, 180, 191, 191, 211, 211, 291, 291, 489, 489, 574, 574, 675, 675, 949, 949, 1327, 1327, 1476, 1476]}, "dispersion_cm-1": {"(ζ, 0, 0)": {"ζ = 0": [0, 0, 0, 80, 92, 96, 103, 120, 130, 141, 163, 175, 176, 188, 202, 212, 246, 284, 369, 446, 637, 691, 706, 734, 761, 1119, 1228, 1251, 1465, 1497], "ζ = 1/2*": [42, 54, 71, 85, 102, 108, 130, 139, 142, 144, 144, 167, 192, 206, 213, 216, 239, 266, 370, 444, 639, 691, 709, 733, 760, 1118, 1228, 1249, 1467, 1494], "ζ = 1": [6, 67, 68, 68, 74, 97, 100, 102, 128, 141, 151, 173, 175, 189, 202, 211, 221, 278, 372, 444, 637, 692, 697, 734, 761, 1118, 1229, 1251, 1500, 1584]}, "(0, ζ, 0)": {"ζ = 0": [0, 0, 0, 79, 92, 96, 103, 120, 130, 141, 173, 174, 175, 188, 189, 202, 212, 295, 369, 446, 637, 691, 697, 734, 761, 1119, 1228, 1252, 1497, 1588], "ζ = 1/2*": [4, 36, 48, 73, 89, 97, 102, 112, 129, 141, 158, 174, 175, 189, 202, 204, 215, 287, 371, 445, 637, 692, 697, 734, 761, 1118, 1228, 1251, 1498, 1586], "ζ = 1": [6, 67, 68, 68, 74, 97, 100, 102, 128, 141, 151, 173, 175, 189, 202, 211, 221, 278, 372, 444, 637, 692, 697, 734, 761, 1118, 1229, 1251, 1500, 1584]}, "(0, 0, ζ)": {"ζ = 0": [0, 0, 0, 79, 92, 96, 120, 125, 130, 141, 163, 174, 175, 189, 189, 202, 246, 254, 389, 446, 637, 697, 705, 734, 767, 1119, 1251, 1283, 1465, 1500], "ζ = 1/4": [41, 75, 90, 90, 93, 113, 114, 118, 130, 157, 158, 174, 182, 182, 190, 201, 252, 311, 385, 467, 621, 648, 686, 690, 851, 1050, 1302, 1306, 1464, 1497], "ζ = 1/2": [73, 73, 99, 99, 102, 102, 123, 123, 141, 141, 178, 178, 182, 182, 195, 195, 290, 290, 490, 490, 575, 575, 671, 671, 951, 951, 1330, 1330, 1477, 1477]}}, "density_of_states": {"bin_width_cm-1": 100, "percent_of_modes": [13, 34, 11, 3, 5, 2, 9, 3, 2, 2, 2, 1, 4, 3, 6, 0]}, "mean_frequency_cm-1": 456, "mean_frequency_by_element_cm-1": {"Y": 156, "B": 927, "O": 533, "Se": 132}, "debye_temperature_of_the_mean_frequency_K": 875, "widest_gap_cm-1": 131, "branch_groups": [{"branches": 18, "range_cm-1": [0, 321], "kinetic_energy_percent": {"Se": 33, "Y": 33, "O": 29}}, {"branches": 2, "range_cm-1": [369, 496], "kinetic_energy_percent": {"O": 86, "B": 12}}, {"branches": 4, "range_cm-1": [567, 734], "kinetic_energy_percent": {"O": 52, "B": 47}}, {"branches": 2, "range_cm-1": [759, 1119], "kinetic_energy_percent": {"O": 85, "B": 15}}, {"branches": 2, "range_cm-1": [1228, 1331], "kinetic_energy_percent": {"B": 62, "O": 38}}, {"branches": 2, "range_cm-1": [1462, 1587], "kinetic_energy_percent": {"B": 73, "O": 27}}], "zero_point_energy_meV_per_atom": 84.9, "vibrational_free_energy_meV_per_atom": {"50 K": 85, "100 K": 82, "200 K": 69, "298 K": 49, "600 K": -45, "1000 K": -222}, "vibrational_entropy_J_per_K_mol_atoms": {"50 K": 2.3, "100 K": 7.6, "200 K": 16.4, "298 K": 22.8, "600 K": 36.5, "1000 K": 48.1}, "isochoric_heat_capacity_J_per_K_mol_atoms": {"50 K": 4.9, "100 K": 10.3, "200 K": 15.0, "298 K": 17.5, "600 K": 21.5, "1000 K": 23.4}, "isochoric_specific_heat_at_298_K_J_per_g_K": 0.415, "mean_on_site_force_constant_N_per_m": {"Y": 150, "B": 686, "O": 426, "Se": 93}, "rms_displacement_along_one_axis_at_298_K_Å": null, "rms_displacement_along_one_axis_at_0_K_Å": null, "rms_displacement_by_axis_at_298_K_Å": null}, "ground_state": {"method": "r²SCAN", "program": "dft", "energy_above_hull_meV_per_atom": 0, "magnetic_order": "none"}, "notes_on_the_results": {"notes": ["The mode of 6 cm⁻¹ at the zone-boundary point q = (1, 0, 0) ≡ (0, 1, 0) is within the calculation's noise of zero, and so might be imaginary.", "The zone's boundary is listed only where a wave doubles the cell. The softest mode there has 49% of its kinetic energy on Y and 42% on Se, and moves the atoms mostly along a.", "A mode at Γ or on the zone's boundary is too soft, beside the calculation's noise, to be sure of its frequency or that it's real, so the displacements are unsettled and may be far off, and the sums at 50 to 200 K are less sure than the rest."]}, "run_times": {"this_property": ["r²SCAN single point, 21 runs (10 atoms, 96 k-points): 19 to 25 s each on 4 vCPUs (AMD EPYC), summing to 7.7 min.", "r²SCAN single point, 95 runs: from 8 s (20 atoms, 48 k-points) to 26 s (40 atoms, 24 k-points) on 16 vCPUs (AMD EPYC), summing to 24 min.", "r²SCAN DFPT permittivity and Born charges with their ground state (10 atoms, 48 k-points, further k-points of its own for the field's response): 17 s on 16 vCPUs (AMD EPYC).", "phonopy, phonon spectrum and thermal properties from given force constants (10 atoms): 4 s on 4 vCPUs (Intel Xeon).", "phonopy, phonon density of states from given force constants (10 atoms): 2 s on 4 vCPUs (Intel Xeon).", "phonopy, phonon dispersion from given force constants (10 atoms): 1 s on 4 vCPUs (Intel Xeon).", "Together these used 7.1 vCPU-hours."]}}